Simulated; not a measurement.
{"material": "amorphous CaO on 4H-SiC", "family": "amorphous insulators on GaN and silicon carbide", "design": {"channel": "4H-SiC", "host": "Ca", "guest": null, "share": 0.2, "nitrogen": 0}, "what": "one periodic stack of partly crystallised CaO and 4H-SiC(0001), with two interfaces", "formula": "Ca52C120H24O64Si120", "method": "Quenched from the melt with the learned potential PET-MAD, and partly relaxed in r²SCAN with the channel's inner planes held. The barriers use this stack's line-up, HSE06 edges for the channel, and dielectric-dependent PBE0 edges for the vibrating glass. The channel is two mirrored halves, whose backs are capped with hydrogen and face each other across a gap.", "check_against_measurements": {"summary": "Barriers for holes were compared with 18 photoemission values from three groups, mostly of simple oxides on GaN. A change of insulator within one group's values was 0.63 eV off, against 1.03 eV for predicting no change, but among the metal oxides alone it was hardly better than predicting no change. Barriers for electrons failed the same check (1.6 eV off, no better than no change), and oxynitrides, the interface's own dipole and the other properties are unchecked.", "properties": {"barrier for holes": {"bar": "missed, with an error in a change of 0.63 eV, where 0.5 was allowed and predicting no change gives 1.03", "least_change_taken_as_resolved": "0.65 eV"}}, "failed": {"barrier for electrons": "an error in a change of 1.63 eV, against a bar of 0.50 and 1.60 for predicting no change"}}, "known_limit": "Against 12 measured cases on GaN and SiC, ten of this method's conduction edges were within about 0.8 eV, as often high as low. MgO's was about 3 eV too low, and that of an oxide of Al and Ti 1.5 eV too high. So a change in the barrier for electrons between insulators was no better than predicting none.", "caveats": ["By our own rule, a cell is partly crystallised if its cations' strongest Bragg peak is over half a perfect crystal's. Glassy ones have 0.15 to 0.4 of it, and some lie between.", "The hybrid's gaps of these glasses can miss those of real films by about 2 eV either way. Silica's is 9.9 eV against a measured 8.9 (Afanas'ev and Stesmans, 2000), and MgO's barriers on GaN are 2.3 eV for holes and 0.1 for electrons, against a measured 1.2 and 2.8 (Supardan and colleagues, 2019)."], "quench_ps": 13.8, "partly_crystallised": true, "strongest_bragg_peak_of_the_cations": 0.616, "barriers_ev": {"electrons": -0.936, "holes": 2.567}, "r2scan_gap_at_one_k_point_ev": 1.167, "largest_force_left_ev_angstrom": 0.09, "structure_from_learned_potential": {"lattice_angstrom": [[9.228, 5.328, 0.0], [-9.228, 5.328, 0.0], [0.0, 0.0, 51.918]], "sites_fractional": [["Si", 0.0127, 0.5062, 0.5293], ["Si", 0.1625, 0.8359, 0.5289], ["Si", 0.0028, 0.0063, 0.5286], ["Si", 0.1669, 0.328, 0.5292], ["Si", 0.3362, 0.6692, 0.5291], ["Si", 0.3442, 0.1729, 0.5293], ["Si", 0.5004, 0.5073, 0.5289], ["Si", 0.6787, 0.8447, 0.5291], ["Si", 0.4953, 0.9945, 0.529], ["Si", 0.6683, 0.3394, 0.5298], ["Si", 0.8348, 0.6689, 0.5206], ["Si", 0.8307, 0.1766, 0.5295], ["C", 0.1714, 0.6735, 0.5161], ["C", 0.3322, 0.0006, 0.5164], ["C", 0.1724, 0.1666, 0.5161], ["C", 0.3318, 0.5002, 0.5164], ["C", 0.5056, 0.8338, 0.5164], ["C", 0.5054, 0.3422, 0.5163], ["C", 0.6689, 0.6721, 0.5158], ["C", 0.8386, 0.0108, 0.5162], ["C", 0.6619, 0.1691, 0.5167], ["C", 0.8394, 0.5023, 0.5167], ["C", 0.9993, 0.8378, 0.5151], ["C", 0.0025, 0.3359, 0.5165], ["Si", 0.1682, 0.6679, 0.4798], ["Si", 0.3333, 0.0, 0.48], ["Si", 0.1678, 0.1669, 0.4799], ["Si", 0.3323, 0.4994, 0.48], ["Si", 0.501, 0.8336, 0.48], ["Si", 0.5003, 0.3343, 0.4799], ["Si", 0.666, 0.6676, 0.4789], ["Si", 0.8342, 0.0028, 0.4799], ["Si", 0.6651, 0.1667, 0.4801], ["Si", 0.8343, 0.4991, 0.4792], ["Si", 0.0007, 0.835, 0.4786], ["Si", 0.0007, 0.3335, 0.48], ["C", 0.1667, 0.5, 0.4673], ["C", 0.3333, 0.8333, 0.4673], ["C", 0.1667, 1.0, 0.4673], ["C", 0.3333, 0.3333, 0.4673], ["C", 0.5, 0.6667, 0.4673], ["C", 0.5, 0.1667, 0.4673], ["C", 0.6667, 0.5, 0.4673], ["C", 0.8333, 0.8333, 0.4673], ["C", 0.6667, 1.0, 0.4673], ["C", 0.8333, 0.3333, 0.4673], ["C", 0.0, 0.6667, 0.4673], ["C", 0.0, 0.1667, 0.4673], ["Si", 0.1667, 0.5, 0.4308], ["Si", 0.3333, 0.8333, 0.4308], ["Si", 0.1667, 1.0, 0.4308], ["Si", 0.3333, 0.3333, 0.4308], ["Si", 0.5, 0.6667, 0.4308], ["Si", 0.5, 0.1667, 0.4308], ["Si", 0.6667, 0.5, 0.4308], ["Si", 0.8333, 0.8333, 0.4308], ["Si", 0.6667, 1.0, 0.4308], ["Si", 0.8333, 0.3333, 0.4308], ["Si", 0.0, 0.6667, 0.4308], ["Si", 0.0, 0.1667, 0.4308], ["C", 0.1667, 0.6667, 0.4187], ["C", 0.3333, 0.0, 0.4187], ["C", 0.1667, 0.1667, 0.4187], ["C", 0.3333, 0.5, 0.4187], ["C", 0.5, 0.8333, 0.4187], ["C", 0.5, 0.3333, 0.4187], ["C", 0.6667, 0.6667, 0.4187], ["C", 0.8333, 0.0, 0.4187], ["C", 0.6667, 0.1667, 0.4187], ["C", 0.8333, 0.5, 0.4187], ["C", 0.0, 0.8333, 0.4187], ["C", 0.0, 0.3333, 0.4187], ["Si", 0.1667, 0.6667, 0.3823], ["Si", 0.3333, 0.0, 0.3823], ["Si", 0.1667, 0.1667, 0.3823], ["Si", 0.3333, 0.5, 0.3823], ["Si", 0.5, 0.8333, 0.3823], ["Si", 0.5, 0.3333, 0.3823], ["Si", 0.6667, 0.6667, 0.3823], ["Si", 0.8333, 0.0, 0.3823], ["Si", 0.6667, 0.1667, 0.3823], ["Si", 0.8333, 0.5, 0.3823], ["Si", 0.0, 0.8333, 0.3823], ["Si", 0.0, 0.3333, 0.3823], ["C", 1.0, 0.5, 0.3703], ["C", 0.1667, 0.8333, 0.3703], ["C", 0.0, 0.0, 0.3703], ["C", 0.1667, 0.3333, 0.3703], ["C", 0.3333, 0.6667, 0.3703], ["C", 0.3333, 0.1667, 0.3703], ["C", 0.5, 0.5, 0.3703], ["C", 0.6667, 0.8333, 0.3703], ["C", 0.5, 1.0, 0.3703], ["C", 0.6667, 0.3333, 0.3703], ["C", 0.8333, 0.6667, 0.3703], ["C", 0.8333, 0.1667, 0.3703], ["Si", 1.0, 0.5, 0.3338], ["Si", 0.1667, 0.8333, 0.3338], ["Si", 0.0, 0.0, 0.3338], ["Si", 0.1667, 0.3333, 0.3338], ["Si", 0.3333, 0.6667, 0.3338], ["Si", 0.3333, 0.1667, 0.3338], ["Si", 0.5, 0.5, 0.3338], ["Si", 0.6667, 0.8333, 0.3338], ["Si", 0.5, 1.0, 0.3338], ["Si", 0.6667, 0.3333, 0.3338], ["Si", 0.8333, 0.6667, 0.3338], ["Si", 0.8333, 0.1667, 0.3338], ["C", 0.1667, 0.6667, 0.3217], ["C", 0.3333, 0.0, 0.3217], ["C", 0.1667, 0.1667, 0.3217], ["C", 0.3333, 0.5, 0.3217], ["C", 0.5, 0.8333, 0.3217], ["C", 0.5, 0.3333, 0.3217], ["C", 0.6667, 0.6667, 0.3217], ["C", 0.8333, 0.0, 0.3217], ["C", 0.6667, 0.1667, 0.3217], ["C", 0.8333, 0.5, 0.3217], ["C", 0.0, 0.8333, 0.3217], ["C", 0.0, 0.3333, 0.3217], ["H", 0.1667, 0.6667, 0.3011], ["H", 0.3333, 0.0, 0.3011], ["H", 0.1667, 0.1667, 0.3011], ["H", 0.3333, 0.5, 0.3011], ["H", 0.5, 0.8333, 0.3011], ["H", 0.5, 0.3333, 0.3011], ["H", 0.6667, 0.6667, 0.3011], ["H", 0.8333, 0.0, 0.3011], ["H", 0.6667, 0.1667, 0.3011], ["H", 0.8333, 0.5, 0.3011], ["H", 0.0, 0.8333, 0.3011], ["H", 0.0, 0.3333, 0.3011], ["Si", 0.9969, 0.4972, 0.9985], ["Si", 0.1654, 0.8335, 0.9983], ["Si", 0.0005, 0.0021, 0.9991], ["Si", 0.1697, 0.3355, 0.9983], ["Si", 0.3375, 0.667, 0.9984], ["Si", 0.3284, 0.1654, 0.9993], ["Si", 0.5036, 0.5027, 0.9991], ["Si", 0.6665, 0.8345, 0.0], ["Si", 0.4963, 0.9979, 0.9981], ["Si", 0.6635, 0.331, 0.0078], ["Si", 0.8311, 0.6703, 0.9995], ["Si", 0.8362, 0.1679, 0.9983], ["C", 0.1655, 0.665, 0.0106], ["C", 0.3321, 0.9997, 0.0113], ["C", 0.1659, 0.1683, 0.0122], ["C", 0.336, 0.5006, 0.0115], ["C", 0.4996, 0.8352, 0.0118], ["C", 0.4973, 0.3327, 0.0124], ["C", 0.6664, 0.6678, 0.0125], ["C", 0.8335, 0.002, 0.0119], ["C", 0.6663, 0.1643, 0.0115], ["C", 0.8318, 0.5007, 0.0119], ["C", 0.9998, 0.8336, 0.0116], ["C", 0.0004, 0.334, 0.0111], ["Si", 0.1668, 0.6663, 0.0475], ["Si", 0.3324, 0.999, 0.0478], ["Si", 0.166, 0.1667, 0.0481], ["Si", 0.3338, 0.5004, 0.0478], ["Si", 0.4993, 0.8333, 0.048], ["Si", 0.4984, 0.3333, 0.0492], ["Si", 0.6665, 0.6674, 0.0484], ["Si", 0.8339, 0.0007, 0.048], ["Si", 0.6666, 0.1648, 0.0488], ["Si", 0.8342, 0.5012, 0.049], ["Si", 0.0002, 0.8339, 0.048], ["Si", 0.0009, 0.3334, 0.0477], ["C", 0.1667, 0.5, 0.0605], ["C", 0.3333, 0.8333, 0.0605], ["C", 0.1667, 1.0, 0.0605], ["C", 0.3333, 0.3333, 0.0605], ["C", 0.5, 0.6667, 0.0605], ["C", 0.5, 0.1667, 0.0605], ["C", 0.6667, 0.5, 0.0605], ["C", 0.8333, 0.8333, 0.0605], ["C", 0.6667, 1.0, 0.0605], ["C", 0.8333, 0.3333, 0.0605], ["C", 0.0, 0.6667, 0.0605], ["C", 0.0, 0.1667, 0.0605], ["Si", 0.1667, 0.5, 0.097], ["Si", 0.3333, 0.8333, 0.097], ["Si", 0.1667, 1.0, 0.097], ["Si", 0.3333, 0.3333, 0.097], ["Si", 0.5, 0.6667, 0.097], ["Si", 0.5, 0.1667, 0.097], ["Si", 0.6667, 0.5, 0.097], ["Si", 0.8333, 0.8333, 0.097], ["Si", 0.6667, 1.0, 0.097], ["Si", 0.8333, 0.3333, 0.097], ["Si", 0.0, 0.6667, 0.097], ["Si", 0.0, 0.1667, 0.097], ["C", 0.1667, 0.6667, 0.1091], ["C", 0.3333, 0.0, 0.1091], ["C", 0.1667, 0.1667, 0.1091], ["C", 0.3333, 0.5, 0.1091], ["C", 0.5, 0.8333, 0.1091], ["C", 0.5, 0.3333, 0.1091], ["C", 0.6667, 0.6667, 0.1091], ["C", 0.8333, 0.0, 0.1091], ["C", 0.6667, 0.1667, 0.1091], ["C", 0.8333, 0.5, 0.1091], ["C", 0.0, 0.8333, 0.1091], ["C", 0.0, 0.3333, 0.1091], ["Si", 0.1667, 0.6667, 0.1455], ["Si", 0.3333, 0.0, 0.1455], ["Si", 0.1667, 0.1667, 0.1455], ["Si", 0.3333, 0.5, 0.1455], ["Si", 0.5, 0.8333, 0.1455], ["Si", 0.5, 0.3333, 0.1455], ["Si", 0.6667, 0.6667, 0.1455], ["Si", 0.8333, 0.0, 0.1455], ["Si", 0.6667, 0.1667, 0.1455], ["Si", 0.8333, 0.5, 0.1455], ["Si", 0.0, 0.8333, 0.1455], ["Si", 0.0, 0.3333, 0.1455], ["C", 1.0, 0.5, 0.1575], ["C", 0.1667, 0.8333, 0.1575], ["C", 0.0, 0.0, 0.1575], ["C", 0.1667, 0.3333, 0.1575], ["C", 0.3333, 0.6667, 0.1575], ["C", 0.3333, 0.1667, 0.1575], ["C", 0.5, 0.5, 0.1575], ["C", 0.6667, 0.8333, 0.1575], ["C", 0.5, 1.0, 0.1575], ["C", 0.6667, 0.3333, 0.1575], ["C", 0.8333, 0.6667, 0.1575], ["C", 0.8333, 0.1667, 0.1575], ["Si", 1.0, 0.5, 0.194], ["Si", 0.1667, 0.8333, 0.194], ["Si", 0.0, 0.0, 0.194], ["Si", 0.1667, 0.3333, 0.194], ["Si", 0.3333, 0.6667, 0.194], ["Si", 0.3333, 0.1667, 0.194], ["Si", 0.5, 0.5, 0.194], ["Si", 0.6667, 0.8333, 0.194], ["Si", 0.5, 1.0, 0.194], ["Si", 0.6667, 0.3333, 0.194], ["Si", 0.8333, 0.6667, 0.194], ["Si", 0.8333, 0.1667, 0.194], ["C", 0.1667, 0.6667, 0.2061], ["C", 0.3333, 0.0, 0.2061], ["C", 0.1667, 0.1667, 0.2061], ["C", 0.3333, 0.5, 0.2061], ["C", 0.5, 0.8333, 0.2061], ["C", 0.5, 0.3333, 0.2061], ["C", 0.6667, 0.6667, 0.2061], ["C", 0.8333, 0.0, 0.2061], ["C", 0.6667, 0.1667, 0.2061], ["C", 0.8333, 0.5, 0.2061], ["C", 0.0, 0.8333, 0.2061], ["C", 0.0, 0.3333, 0.2061], ["H", 0.1667, 0.6667, 0.2267], ["H", 0.3333, 0.0, 0.2267], ["H", 0.1667, 0.1667, 0.2267], ["H", 0.3333, 0.5, 0.2267], ["H", 0.5, 0.8333, 0.2267], ["H", 0.5, 0.3333, 0.2267], ["H", 0.6667, 0.6667, 0.2267], ["H", 0.8333, 0.0, 0.2267], ["H", 0.6667, 0.1667, 0.2267], ["H", 0.8333, 0.5, 0.2267], ["H", 0.0, 0.8333, 0.2267], ["H", 0.0, 0.3333, 0.2267], ["Ca", 0.5329, 0.4021, 0.588], ["Ca", 0.9488, 0.4749, 0.7551], ["Ca", 0.0169, 0.0218, 0.695], ["O", 0.3468, 0.0086, 0.6162], ["Ca", 0.5624, 0.7943, 0.7443], ["O", 0.6796, 0.0149, 0.616], ["Ca", 0.3392, 0.0136, 0.6946], ["Ca", 0.8922, 0.136, 0.7506], ["Ca", 0.1212, 0.9012, 0.64], ["Ca", 0.2766, 0.168, 0.7512], ["O", 0.166, 0.8348, 0.9667], ["O", 0.2278, 0.7905, 0.6679], ["Ca", 0.6639, 0.3287, 0.6945], ["O", 0.6656, 0.6669, 0.6159], ["O", 0.7923, 0.8921, 0.7231], ["O", 0.5882, 0.7782, 0.8186], ["Ca", 0.8654, 0.0644, 0.5858], ["O", 0.5681, 0.1227, 0.6694], ["O", 0.018, 0.7099, 0.7702], ["O", 0.5033, 0.0062, 0.9668], ["O", 0.6687, 0.0063, 0.7696], ["O", 0.7083, 0.8558, 0.56], ["O", 0.3744, 0.1882, 0.5602], ["O", 0.5438, 0.2886, 0.9254], ["Ca", 0.2401, 0.7913, 0.7474], ["O", 0.3219, 0.3557, 0.7772], ["Ca", 0.0757, 0.0447, 0.8874], ["O", 0.2648, 0.4081, 0.8356], ["Ca", 0.0102, 0.3523, 0.6964], ["O", 0.895, 0.4618, 0.6713], ["O", 0.0266, 0.3426, 0.7728], ["O", 0.9934, 0.6712, 0.6147], ["O", 0.1735, 0.3372, 0.9671], ["Ca", 0.116, 0.5703, 0.6412], ["Ca", 0.4436, 0.5561, 0.6408], ["O", 0.9749, 0.4927, 0.9672], ["Ca", 0.0104, 0.1703, 0.9411], ["O", 0.119, 0.5745, 0.7223], ["Ca", 0.7792, 0.5655, 0.6418], ["O", 0.8227, 0.6617, 0.9684], ["Ca", 0.9818, 0.8363, 0.9398], ["Ca", 0.249, 0.4668, 0.7486], ["O", 0.0319, 0.5127, 0.5601], ["Ca", 0.4185, 0.5569, 0.8051], ["O", 0.3386, 0.6747, 0.6166], ["O", 0.0013, 0.0046, 0.9681], ["O", 0.9989, 0.9963, 0.6151], ["Ca", 0.5888, 0.1358, 0.5873], ["O", 0.2271, 0.4568, 0.6686], ["O", 0.0025, 0.999, 0.5598], ["Ca", 0.1308, 0.2655, 0.8019], ["Ca", 0.6722, 0.9902, 0.9435], ["Ca", 0.6178, 0.434, 0.8941], ["O", 0.1673, 0.9484, 0.9127], ["Ca", 0.0269, 0.6923, 0.6927], ["Ca", 0.3403, 0.6798, 0.6933], ["Ca", 0.4438, 0.2222, 0.6415], ["O", 0.3352, 0.6678, 0.5604], ["O", 0.1292, 0.8307, 0.5595], ["O", 0.5137, 0.5685, 0.8982], ["O", 0.8311, 0.936, 0.9167], ["O", 0.7889, 0.2527, 0.7249], ["Ca", 0.6447, 0.6723, 0.9401], ["O", 0.6807, 0.3586, 0.5612], ["Ca", 0.3522, 0.3459, 0.94], ["Ca", 0.8189, 0.9147, 0.8171], ["O", 0.3679, 0.69, 0.7725], ["Ca", 0.1349, 0.8919, 0.7972], ["O", 0.1618, 0.3032, 0.5602], ["Ca", 0.9445, 0.8476, 0.7492], ["O", 0.5668, 0.4589, 0.6708], ["O", 0.8975, 0.1276, 0.6701], ["O", 0.2288, 0.1223, 0.6681], ["Ca", 0.6631, 0.686, 0.693], ["O", 0.8922, 0.7841, 0.6699], ["O", 0.6648, 0.8312, 0.969], ["O", 0.832, 0.1683, 0.9669], ["O", 0.0039, 0.3535, 0.6171], ["O", 0.6676, 0.3357, 0.6175], ["O", 0.4745, 0.9678, 0.5598], ["Ca", 0.296, 0.4446, 0.8769], ["Ca", 0.8759, 0.4343, 0.5905], ["Ca", 0.9249, 0.7937, 0.5851], ["O", 0.332, 0.1776, 0.9686], ["Ca", 0.1986, 0.1364, 0.5863], ["O", 0.3332, 0.3355, 0.6163], ["Ca", 0.4899, 0.8904, 0.7965], ["O", 0.1292, 0.2347, 0.7227], ["O", 0.3421, 0.9926, 0.7757], ["Ca", 0.3492, 0.3528, 0.6964], ["Ca", 0.7814, 0.8914, 0.6405], ["O", 0.5179, 0.4968, 0.9681], ["O", 0.4573, 0.9057, 0.7203], ["Ca", 0.2772, 0.8147, 0.586], ["O", 0.0148, 0.0073, 0.7847], ["Ca", 0.6765, 0.0137, 0.6937], ["Ca", 0.1947, 0.472, 0.5865], ["Ca", 0.7881, 0.231, 0.6422], ["Ca", 0.4578, 0.9017, 0.6406], ["O", 0.5115, 0.5362, 0.5597], ["Ca", 0.752, 0.4467, 0.9486], ["O", 0.4512, 0.5856, 0.718], ["Ca", 0.117, 0.2389, 0.6422], ["O", 0.9149, 0.9134, 0.8544], ["O", 0.1765, 0.2684, 0.906], ["O", 0.3438, 0.6675, 0.9673], ["O", 0.795, 0.6119, 0.9153], ["O", 0.5685, 0.7972, 0.6685], ["O", 0.8149, 0.1906, 0.5605], ["Ca", 0.535, 0.7269, 0.5862], ["Ca", 0.1684, 0.6534, 0.9471], ["Ca", 0.7511, 0.7784, 0.8843], ["Ca", 0.5587, 0.1111, 0.7469], ["Ca", 0.3598, 0.0503, 0.9393], ["O", 0.1224, 0.9035, 0.7206], ["O", 0.4529, 0.2195, 0.7209]]}, "structure_after_r2scan": {"lattice_angstrom": [[9.228, 5.328, 0.0], [-9.228, 5.328, 0.0], [0.0, 0.0, 51.918]], "sites_fractional": [["Si", 0.0111, 0.5039, 0.5292], ["Si", 0.1621, 0.8334, 0.5284], ["Si", 0.9996, 0.0017, 0.5282], ["Si", 0.1658, 0.325, 0.5287], ["Si", 0.3348, 0.6651, 0.5286], ["Si", 0.3423, 0.1689, 0.5291], ["Si", 0.4989, 0.5025, 0.5285], ["Si", 0.6746, 0.84, 0.5286], ["Si", 0.4929, 0.9901, 0.5286], ["Si", 0.6658, 0.3346, 0.5295], ["Si", 0.8326, 0.6652, 0.52], ["Si", 0.8298, 0.1728, 0.5296], ["C", 0.1703, 0.6708, 0.5161], ["C", 0.3313, 0.9982, 0.5162], ["C", 0.1703, 0.163, 0.5162], ["C", 0.3308, 0.4969, 0.5162], ["C", 0.5032, 0.8304, 0.5161], ["C", 0.5036, 0.3381, 0.5162], ["C", 0.6668, 0.6685, 0.5156], ["C", 0.8361, 0.0072, 0.5163], ["C", 0.661, 0.1653, 0.5169], ["C", 0.8374, 0.499, 0.5168], ["C", 0.9978, 0.8343, 0.515], ["C", 0.0012, 0.3336, 0.5166], ["Si", 0.1681, 0.6674, 0.4798], ["Si", 0.333, 0.9995, 0.4799], ["Si", 0.1675, 0.1662, 0.4798], ["Si", 0.3322, 0.4987, 0.4799], ["Si", 0.5007, 0.833, 0.4798], ["Si", 0.4999, 0.3334, 0.4799], ["Si", 0.6657, 0.667, 0.4787], ["Si", 0.8338, 0.0025, 0.4799], ["Si", 0.6648, 0.1658, 0.4802], ["Si", 0.834, 0.4988, 0.479], ["Si", 0.0003, 0.8344, 0.4784], ["Si", 0.0006, 0.3332, 0.4801], ["C", 0.1667, 0.5, 0.4673], ["C", 0.3333, 0.8333, 0.4673], ["C", 0.1667, 1.0, 0.4673], ["C", 0.3333, 0.3333, 0.4673], ["C", 0.5, 0.6667, 0.4673], ["C", 0.5, 0.1667, 0.4673], ["C", 0.6667, 0.5, 0.4673], ["C", 0.8333, 0.8333, 0.4673], ["C", 0.6667, 1.0, 0.4673], ["C", 0.8333, 0.3333, 0.4673], ["C", 0.0, 0.6667, 0.4673], ["C", 0.0, 0.1667, 0.4673], ["Si", 0.1667, 0.5, 0.4308], ["Si", 0.3333, 0.8333, 0.4308], ["Si", 0.1667, 1.0, 0.4308], ["Si", 0.3333, 0.3333, 0.4308], ["Si", 0.5, 0.6667, 0.4308], ["Si", 0.5, 0.1667, 0.4308], ["Si", 0.6667, 0.5, 0.4308], ["Si", 0.8333, 0.8333, 0.4308], ["Si", 0.6667, 1.0, 0.4308], ["Si", 0.8333, 0.3333, 0.4308], ["Si", 0.0, 0.6667, 0.4308], ["Si", 0.0, 0.1667, 0.4308], ["C", 0.1667, 0.6667, 0.4187], ["C", 0.3333, 0.0, 0.4187], ["C", 0.1667, 0.1667, 0.4187], ["C", 0.3333, 0.5, 0.4187], ["C", 0.5, 0.8333, 0.4187], ["C", 0.5, 0.3333, 0.4187], ["C", 0.6667, 0.6667, 0.4187], ["C", 0.8333, 0.0, 0.4187], ["C", 0.6667, 0.1667, 0.4187], ["C", 0.8333, 0.5, 0.4187], ["C", 0.0, 0.8333, 0.4187], ["C", 0.0, 0.3333, 0.4187], ["Si", 0.1667, 0.6667, 0.3823], ["Si", 0.3333, 0.0, 0.3823], ["Si", 0.1667, 0.1667, 0.3823], ["Si", 0.3333, 0.5, 0.3823], ["Si", 0.5, 0.8333, 0.3823], ["Si", 0.5, 0.3333, 0.3823], ["Si", 0.6667, 0.6667, 0.3823], ["Si", 0.8333, 0.0, 0.3823], ["Si", 0.6667, 0.1667, 0.3823], ["Si", 0.8333, 0.5, 0.3823], ["Si", 0.0, 0.8333, 0.3823], ["Si", 0.0, 0.3333, 0.3823], ["C", 1.0, 0.5, 0.3703], ["C", 0.1667, 0.8333, 0.3703], ["C", 0.0, 0.0, 0.3703], ["C", 0.1667, 0.3333, 0.3703], ["C", 0.3333, 0.6667, 0.3703], ["C", 0.3333, 0.1667, 0.3703], ["C", 0.5, 0.5, 0.3703], ["C", 0.6667, 0.8333, 0.3703], ["C", 0.5, 1.0, 0.3703], ["C", 0.6667, 0.3333, 0.3703], ["C", 0.8333, 0.6667, 0.3703], ["C", 0.8333, 0.1667, 0.3703], ["Si", 1.0, 0.5, 0.3338], ["Si", 0.1667, 0.8333, 0.3338], ["Si", 0.0, 0.0, 0.3338], ["Si", 0.1667, 0.3333, 0.3338], ["Si", 0.3333, 0.6667, 0.3338], ["Si", 0.3333, 0.1667, 0.3338], ["Si", 0.5, 0.5, 0.3338], ["Si", 0.6667, 0.8333, 0.3338], ["Si", 0.5, 1.0, 0.3338], ["Si", 0.6667, 0.3333, 0.3338], ["Si", 0.8333, 0.6667, 0.3338], ["Si", 0.8333, 0.1667, 0.3338], ["C", 0.1667, 0.6667, 0.3217], ["C", 0.3333, 0.0, 0.3217], ["C", 0.1667, 0.1667, 0.3217], ["C", 0.3333, 0.5, 0.3217], ["C", 0.5, 0.8333, 0.3217], ["C", 0.5, 0.3333, 0.3217], ["C", 0.6667, 0.6667, 0.3217], ["C", 0.8333, 0.0, 0.3217], ["C", 0.6667, 0.1667, 0.3217], ["C", 0.8333, 0.5, 0.3217], ["C", 0.0, 0.8333, 0.3217], ["C", 0.0, 0.3333, 0.3217], ["H", 0.1667, 0.6667, 0.3011], ["H", 0.3333, 0.0, 0.3011], ["H", 0.1667, 0.1667, 0.3011], ["H", 0.3333, 0.5, 0.3011], ["H", 0.5, 0.8333, 0.3011], ["H", 0.5, 0.3333, 0.3011], ["H", 0.6667, 0.6667, 0.3011], ["H", 0.8333, 0.0, 0.3011], ["H", 0.6667, 0.1667, 0.3011], ["H", 0.8333, 0.5, 0.3011], ["H", 0.0, 0.8333, 0.3011], ["H", 0.0, 0.3333, 0.3011], ["Si", 0.9956, 0.4955, 0.9987], ["Si", 0.1654, 0.8325, 0.9983], ["Si", 0.0001, 0.0014, 0.9992], ["Si", 0.1689, 0.3348, 0.9985], ["Si", 0.3381, 0.6664, 0.9984], ["Si", 0.3278, 0.1644, 0.9997], ["Si", 0.5027, 0.5009, 0.9994], ["Si", 0.6661, 0.8341, 0.0002], ["Si", 0.4959, 0.9976, 0.9984], ["Si", 0.6629, 0.33, 0.0084], ["Si", 0.8305, 0.6697, 0.9997], ["Si", 0.8355, 0.1672, 0.9987], ["C", 0.1654, 0.6642, 0.0103], ["C", 0.3315, 0.9989, 0.0113], ["C", 0.1653, 0.1676, 0.0121], ["C", 0.3356, 0.4998, 0.0114], ["C", 0.4994, 0.8346, 0.0118], ["C", 0.4967, 0.3314, 0.0125], ["C", 0.6657, 0.6671, 0.0124], ["C", 0.8333, 0.0012, 0.0118], ["C", 0.6659, 0.1638, 0.0115], ["C", 0.8312, 0.5001, 0.0118], ["C", 0.9998, 0.833, 0.0114], ["C", 0.0001, 0.3333, 0.0112], ["Si", 0.1669, 0.6659, 0.0474], ["Si", 0.3321, 0.9987, 0.0478], ["Si", 0.1658, 0.1664, 0.0481], ["Si", 0.3338, 0.5004, 0.0478], ["Si", 0.4991, 0.8331, 0.048], ["Si", 0.4983, 0.333, 0.0493], ["Si", 0.6663, 0.6674, 0.0484], ["Si", 0.834, 0.0006, 0.048], ["Si", 0.6664, 0.1648, 0.049], ["Si", 0.8338, 0.5009, 0.0492], ["Si", 0.0001, 0.8338, 0.0479], ["Si", 0.0009, 0.3332, 0.0478], ["C", 0.1667, 0.5, 0.0605], ["C", 0.3333, 0.8333, 0.0605], ["C", 0.1667, 1.0, 0.0605], ["C", 0.3333, 0.3333, 0.0605], ["C", 0.5, 0.6667, 0.0605], ["C", 0.5, 0.1667, 0.0605], ["C", 0.6667, 0.5, 0.0605], ["C", 0.8333, 0.8333, 0.0605], ["C", 0.6667, 1.0, 0.0605], ["C", 0.8333, 0.3333, 0.0605], ["C", 0.0, 0.6667, 0.0605], ["C", 0.0, 0.1667, 0.0605], ["Si", 0.1667, 0.5, 0.097], ["Si", 0.3333, 0.8333, 0.097], ["Si", 0.1667, 1.0, 0.097], ["Si", 0.3333, 0.3333, 0.097], ["Si", 0.5, 0.6667, 0.097], ["Si", 0.5, 0.1667, 0.097], ["Si", 0.6667, 0.5, 0.097], ["Si", 0.8333, 0.8333, 0.097], ["Si", 0.6667, 1.0, 0.097], ["Si", 0.8333, 0.3333, 0.097], ["Si", 0.0, 0.6667, 0.097], ["Si", 0.0, 0.1667, 0.097], ["C", 0.1667, 0.6667, 0.1091], ["C", 0.3333, 0.0, 0.1091], ["C", 0.1667, 0.1667, 0.1091], ["C", 0.3333, 0.5, 0.1091], ["C", 0.5, 0.8333, 0.1091], ["C", 0.5, 0.3333, 0.1091], ["C", 0.6667, 0.6667, 0.1091], ["C", 0.8333, 0.0, 0.1091], ["C", 0.6667, 0.1667, 0.1091], ["C", 0.8333, 0.5, 0.1091], ["C", 0.0, 0.8333, 0.1091], ["C", 0.0, 0.3333, 0.1091], ["Si", 0.1667, 0.6667, 0.1455], ["Si", 0.3333, 0.0, 0.1455], ["Si", 0.1667, 0.1667, 0.1455], ["Si", 0.3333, 0.5, 0.1455], ["Si", 0.5, 0.8333, 0.1455], ["Si", 0.5, 0.3333, 0.1455], ["Si", 0.6667, 0.6667, 0.1455], ["Si", 0.8333, 0.0, 0.1455], ["Si", 0.6667, 0.1667, 0.1455], ["Si", 0.8333, 0.5, 0.1455], ["Si", 0.0, 0.8333, 0.1455], ["Si", 0.0, 0.3333, 0.1455], ["C", 1.0, 0.5, 0.1575], ["C", 0.1667, 0.8333, 0.1575], ["C", 0.0, 0.0, 0.1575], ["C", 0.1667, 0.3333, 0.1575], ["C", 0.3333, 0.6667, 0.1575], ["C", 0.3333, 0.1667, 0.1575], ["C", 0.5, 0.5, 0.1575], ["C", 0.6667, 0.8333, 0.1575], ["C", 0.5, 1.0, 0.1575], ["C", 0.6667, 0.3333, 0.1575], ["C", 0.8333, 0.6667, 0.1575], ["C", 0.8333, 0.1667, 0.1575], ["Si", 1.0, 0.5, 0.194], ["Si", 0.1667, 0.8333, 0.194], ["Si", 0.0, 0.0, 0.194], ["Si", 0.1667, 0.3333, 0.194], ["Si", 0.3333, 0.6667, 0.194], ["Si", 0.3333, 0.1667, 0.194], ["Si", 0.5, 0.5, 0.194], ["Si", 0.6667, 0.8333, 0.194], ["Si", 0.5, 1.0, 0.194], ["Si", 0.6667, 0.3333, 0.194], ["Si", 0.8333, 0.6667, 0.194], ["Si", 0.8333, 0.1667, 0.194], ["C", 0.1667, 0.6667, 0.2061], ["C", 0.3333, 0.0, 0.2061], ["C", 0.1667, 0.1667, 0.2061], ["C", 0.3333, 0.5, 0.2061], ["C", 0.5, 0.8333, 0.2061], ["C", 0.5, 0.3333, 0.2061], ["C", 0.6667, 0.6667, 0.2061], ["C", 0.8333, 0.0, 0.2061], ["C", 0.6667, 0.1667, 0.2061], ["C", 0.8333, 0.5, 0.2061], ["C", 0.0, 0.8333, 0.2061], ["C", 0.0, 0.3333, 0.2061], ["H", 0.1667, 0.6667, 0.2267], ["H", 0.3333, 0.0, 0.2267], ["H", 0.1667, 0.1667, 0.2267], ["H", 0.3333, 0.5, 0.2267], ["H", 0.5, 0.8333, 0.2267], ["H", 0.5, 0.3333, 0.2267], ["H", 0.6667, 0.6667, 0.2267], ["H", 0.8333, 0.0, 0.2267], ["H", 0.6667, 0.1667, 0.2267], ["H", 0.8333, 0.5, 0.2267], ["H", 0.0, 0.8333, 0.2267], ["H", 0.0, 0.3333, 0.2267], ["Ca", 0.5284, 0.3902, 0.5877], ["Ca", 0.9382, 0.4425, 0.7542], ["Ca", 0.0068, 0.9933, 0.6941], ["O", 0.3447, 0.9869, 0.6165], ["Ca", 0.5506, 0.7646, 0.7434], ["O", 0.6695, 0.9908, 0.6161], ["Ca", 0.3295, 0.9857, 0.6939], ["Ca", 0.8811, 0.1055, 0.7501], ["Ca", 0.1159, 0.8792, 0.6392], ["Ca", 0.264, 0.1376, 0.7505], ["O", 0.1666, 0.8321, 0.9665], ["O", 0.2183, 0.7638, 0.6678], ["Ca", 0.6542, 0.3001, 0.6937], ["O", 0.6537, 0.641, 0.616], ["O", 0.7809, 0.8635, 0.7226], ["O", 0.5782, 0.75, 0.8166], ["Ca", 0.8514, 0.0437, 0.5853], ["O", 0.5588, 0.0955, 0.6693], ["O", 0.0016, 0.6767, 0.7692], ["O", 0.5029, 0.0065, 0.967], ["O", 0.656, 0.9773, 0.7687], ["O", 0.6975, 0.8463, 0.5597], ["O", 0.3706, 0.1805, 0.5602], ["O", 0.5423, 0.2839, 0.9257], ["Ca", 0.2277, 0.7608, 0.7466], ["O", 0.311, 0.326, 0.7769], ["Ca", 0.0608, 0.0398, 0.8886], ["O", 0.2541, 0.3845, 0.835], ["Ca", 0.0007, 0.3248, 0.6955], ["O", 0.886, 0.4346, 0.6709], ["O", 0.0159, 0.3118, 0.7725], ["O", 0.9885, 0.6521, 0.6148], ["O", 0.1726, 0.3377, 0.9673], ["Ca", 0.1066, 0.5465, 0.6405], ["Ca", 0.4327, 0.5313, 0.6402], ["O", 0.9716, 0.4899, 0.9673], ["Ca", 0.0076, 0.1695, 0.9423], ["O", 0.1085, 0.5441, 0.7219], ["Ca", 0.7713, 0.5412, 0.6409], ["O", 0.8216, 0.6605, 0.9685], ["Ca", 0.984, 0.8353, 0.9408], ["Ca", 0.2384, 0.4362, 0.7479], ["O", 0.0285, 0.5119, 0.5603], ["Ca", 0.4061, 0.5283, 0.8044], ["O", 0.3296, 0.6522, 0.6165], ["O", 0.0013, 0.0037, 0.9682], ["O", 0.9925, 0.9761, 0.6149], ["Ca", 0.574, 0.1188, 0.5874], ["O", 0.2167, 0.4292, 0.6684], ["O", 0.9948, 0.9893, 0.5596], ["Ca", 0.1206, 0.2364, 0.8018], ["Ca", 0.6691, 0.99, 0.9443], ["Ca", 0.6155, 0.4281, 0.8947], ["O", 0.1642, 0.9505, 0.9125], ["Ca", 0.0163, 0.6646, 0.6919], ["Ca", 0.33, 0.651, 0.6926], ["Ca", 0.4361, 0.1998, 0.6411], ["O", 0.333, 0.6589, 0.56], ["O", 0.1301, 0.8289, 0.5593], ["O", 0.5105, 0.5616, 0.8967], ["O", 0.8307, 0.9359, 0.9162], ["O", 0.7795, 0.2251, 0.7247], ["Ca", 0.6446, 0.6701, 0.9417], ["O", 0.6764, 0.3499, 0.5611], ["Ca", 0.3487, 0.341, 0.941], ["Ca", 0.8085, 0.8877, 0.8167], ["O", 0.3558, 0.66, 0.7714], ["Ca", 0.119, 0.8588, 0.7966], ["O", 0.1621, 0.2997, 0.5597], ["Ca", 0.9327, 0.8178, 0.7482], ["O", 0.5575, 0.4307, 0.6706], ["O", 0.8878, 0.0999, 0.6697], ["O", 0.22, 0.0955, 0.6679], ["Ca", 0.6528, 0.6584, 0.692], ["O", 0.8832, 0.7583, 0.6696], ["O", 0.666, 0.8323, 0.9691], ["O", 0.8299, 0.1674, 0.9671], ["O", 0.9949, 0.3296, 0.6168], ["O", 0.6599, 0.3139, 0.6176], ["O", 0.4679, 0.9585, 0.5593], ["Ca", 0.2923, 0.4334, 0.8765], ["Ca", 0.8657, 0.4061, 0.589], ["Ca", 0.9305, 0.7824, 0.5845], ["O", 0.3301, 0.1753, 0.9688], ["Ca", 0.1899, 0.1303, 0.5847], ["O", 0.3267, 0.3131, 0.6166], ["Ca", 0.4771, 0.8601, 0.7954], ["O", 0.1194, 0.2053, 0.7223], ["O", 0.3275, 0.9588, 0.7756], ["Ca", 0.3392, 0.3239, 0.6956], ["Ca", 0.7729, 0.8663, 0.6398], ["O", 0.5175, 0.4919, 0.9683], ["O", 0.4456, 0.8757, 0.7198], ["Ca", 0.2721, 0.8, 0.585], ["O", 0.0026, 0.9758, 0.7838], ["Ca", 0.6667, 0.985, 0.693], ["Ca", 0.1853, 0.4633, 0.5855], ["Ca", 0.7791, 0.2062, 0.6417], ["Ca", 0.4498, 0.8763, 0.6401], ["O", 0.5101, 0.5263, 0.5595], ["Ca", 0.7478, 0.4428, 0.9501], ["O", 0.4411, 0.5562, 0.7175], ["Ca", 0.1075, 0.2135, 0.6413], ["O", 0.9039, 0.901, 0.8543], ["O", 0.1692, 0.2677, 0.9062], ["O", 0.3464, 0.6673, 0.9672], ["O", 0.7908, 0.6083, 0.9151], ["O", 0.5581, 0.7689, 0.668], ["O", 0.8167, 0.1858, 0.5609], ["Ca", 0.5287, 0.7088, 0.5858], ["Ca", 0.1669, 0.6456, 0.9479], ["Ca", 0.7476, 0.7668, 0.8858], ["Ca", 0.5471, 0.081, 0.7459], ["Ca", 0.355, 0.045, 0.9402], ["O", 0.1121, 0.8743, 0.7202], ["O", 0.4427, 0.1904, 0.7206]]}, "definitions": "The barrier for holes is the channel's valence edge less the insulator's, and that for electrons is the insulator's conduction edge less the channel's. By our own rule, the glass's valence edge passes over one filled level for every 20 anions, which in oxides usually puts it 0.2 to 0.7 eV under the highest, and with nitrogen can put it further. Its conduction edge passes over up to as many empty levels that are spread over fewer than ten atoms.", "run_times": ["r²SCAN and HSE06 on the channel's crystal (8 atoms): 8 s on 16 vCPUs (Intel Xeon).", "melt, quench and vibrations of the glass with PET-MAD, 6 runs (112 atoms): 1,870 to 2,284 s each on 4 vCPUs (AMD EPYC).", "r²SCAN relaxation of the glass in the DFT code, 6 runs (112 atoms): 133 to 741 s each on 16 vCPUs (AMD EPYC).", "levels of the glass in the DFT code, once with HSE06 and twice with dielectric-dependent PBE0, 6 runs (112 atoms): 326 to 710 s each on 16 vCPUs (AMD EPYC, Intel Xeon).", "melt and quench of the insulator on the channel with PET-MAD, 10 runs (284 atoms): 600 to 3,701 s each on 16 vCPUs (AMD EPYC, Intel Xeon).", "r²SCAN relaxation of the stack in the DFT code, 10 runs (380 atoms): 339 to 918 s each on 16 vCPUs (AMD EPYC, Intel Xeon)."]}